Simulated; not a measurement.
{"step": "MoCp(CO)2(NO)* → Mo(CO)2(NO)* + (Cp)*", "covered_by": "H*, 18 in the cell, or 10.8 a nm²", "abbreviations": {"Cp": "cyclopentadienyl, C5H5"}, "face": "Mo(321)", "about": "Part of a network of reactions for the thermal atomic layer deposition of Mo on itself. The slab was cut from the crystal at rev-vdW-DF2's lattice (a = 3.149 Å), and is 8.2 Å thick, with its lowest 45% of atoms held. It has narrow (110) terraces, between close-packed steps. In rev-vdW-DF2's tests of this slab with Cl, CO and an adatom, a finer k-mesh than the energies' moved an energy of adsorption by up to 0.02 eV (0.9%), a wider cell (where the site was the same) by 0.010 eV (0.5%), and more held layers by 0.007 eV (0.4%), where the percentages are of those energies' mean size.", "method": "Plane-wave PAW DFT in our DFT code. rev-vdW-DF2 made the structures and vibrations, from starts that learned potentials proposed, and r²SCAN+rVV10, optB88-vdW and RPBE are single points on those structures. optB88-vdW is close kin to rev-vdW-DF2, so their agreement shows little. RPBE has no dispersion, so it binds large fragments too weakly, to the slab and to each other. A star marks what is adsorbed. Energies are electronic, with no zero-point energy unless they say so. PET-MAD ran with D3 dispersion. The slab is Mo99, with its lowest 45 atoms held, in a cell of 1.67 nm² by 27.5 Å, with a dipole correction. Its k-mesh is 2×2 shifted for structures and 2×2 shifted for energies, which are extrapolated from a Gaussian smearing of 0.2 eV. Each energy had a search for lower electronic states. rev-vdW-DF2's also tested for a magnet, and the other methods have spin only where it found one. In a bond or a structure the slab's atoms are marked (s) and the layer's (l), and z is from the slab's highest atom under the layer alone. Atoms count as bonded within 1.22 times the sum of their covalent radii plus 0.1 Å, and hollows of different stacking aren't told apart. Wavenumbers are with the slab held still, so by the reduced mass the stretch of a bond to one of its atoms is too low, by up to about half where that atom is much the lighter. The layer is held still too, so the stretch of a heavy atom's bond to one of its light atoms can be several times too low. The layer's copies are spectators, and whatever the equation names is added to them. Every structure has that same count, which stay whole on the slab but are arranged anew, and its energy is taken against the layer alone, as its own search arranged it, which needn't be the lowest way. What is added can squeeze the spectators into the rest of a small cell, which can cost more than on a wide face at this coverage. Only a metal atom that is added, bare or in a complex, may bond to spectators, and not if one of its ligands is their like. Any other bond to one counts as another species, and so as another step. Whether such a layer would form, or last at a process's temperature, isn't tested here. Each reactant and product is at its lowest found, in a cell of its own with the whole layer. But MoCp(CO)2(NO)* was sought by landing the free molecule, so a lower form may lie behind a barrier. A path may pass through such a form, and the values still count from the given one.", "the_layer_alone_in_rev-vdW-DF2": {"copies_by_their_bonds": {"H to 2 Mo": 9, "H to 3 Mo": 9}}, "search": "The learned potential PET-MAD began 64 scans, tried tops in 48 further arrangements of the spectators, and refined the lowest. Another search began from a low pose of MoCp(CO)2(NO)* that DFT had relaxed. DFT tried only the lowest few paths, and a lower one may exist. Moves between sites, of the spectators too, are taken to be faster than the step.", "known_errors": ["Against 15 barriers of small molecules on Ru, Rh, Ir and NiAl, derived from measurements (three are those of functionals that match molecular beams, one of them RPBE), the mean absolute error was 0.41 eV (46% of the mean size) in rev-vdW-DF2, 0.50 (55%) in r²SCAN+rVV10, 0.35 (39%) in optB88-vdW and 0.16 (18%) in RPBE. On average rev-vdW-DF2 put the 7 from the gas 0.56 eV (77%) too low, the 5 splittings on the surface 0.29 eV (31%) too low and the 3 recombinations 0.28 eV (22%) too high. In rev-vdW-DF2, 29 differences between them of over 0.2 eV (0.87 on average) were 58% off, and 86% had the right sign. So rev-vdW-DF2 missed our pass mark (0.2 eV and 25%, with differences under 50% off and 85% right in sign). RPBE met it. Trends between faces are barely tested. No measured case had a halogen, a precursor or a large ligand, or was on Mo or a silicide.", "In all 26 whole reactions that were checked against tabulated enthalpies (of metal halides, carbonyls and RuO₄), all four methods put the way from the gaseous precursor to the film too far uphill, by a mean 1.6 to 1.9 eV a molecule (47% to 57% of the mean size). Their spread doesn't show this error, and how it's shared among the steps is unknown.", "That check is of clean faces. Among spectators only two values were checked, water's binding among O on Ru and CO's barrier to burning among O on Rh (with 0.44 of a layer, against the measured 0.5), and the mean absolute error was 0.18 eV (20% of the mean size) in rev-vdW-DF2, 0.33 (37%) in r²SCAN+rVV10, 0.18 (21%) in optB88-vdW and 0.27 (30%) in RPBE. These are too few for a pass.", "A lower arrangement may exist. A fragment that is no step's reactant has seldom had such a start.", "Of 161 random states and tops on covered faces, a search twice as long from another seed found one lower by over 0.1 eV for 29 (18%), by 1.12 eV at most, and only a higher one for 25. It found one for 1 of the 2 that had none.", "In 14 random cases with no spin in the narrower cells, VASP's r²SCAN+rVV10 gave the saddles' heights over their two ends within 0.008 eV of this program's on average (1.0% of their mean size), and 0.04 eV at worst."], "outcome": "On the lowest proposed path DFT couldn't converge this step's saddle, so the barrier is only an estimate, which may be too high or too low. The top is no stationary point: DFT relaxed it with its reacting coordinates held where PET-MAD's path was highest, and with springs on any other bond within the adsorbate that was about to part. Its distances from the slab were held too, as a first relaxation slid away from that point or was otherwise unsound. ", "entrance": "PET-MAD pressed the molecule through the layer onto the slab and lifted it off in several ways, and DFT relaxed only the highest point of the lowest one or two, with the height of its centre held and springs that keep its bonds from stretching far, which can raise it. A point whose layer then moved by over 0.8 Å is passed over, so the easiest way in may be lower. It lay 3.6 Å from the slab, and at -0.45 eV against the free molecule in rev-vdW-DF2. So no clear barrier over the gas was seen, but the potential may hide one further in.", "in_rev-vdW-DF2": {"apart": {"MoCp(CO)2(NO)*": "Mo to 5 Mo; C to 3 Mo; O to 2 Mo (×2); C to 4 Mo; O to 3 Mo; N to 3 Mo"}, "at_the_top": {"bonds_to_the_slab_Å": {"Mo1–Mo(s)": [2.51, 2.61, 2.85, 2.94, 3.0, 3.04], "C2–Mo(s)": [2.47, 2.52], "C10–Mo(s)": [2.33], "C12–Mo(s)": [2.1, 2.14, 2.59], "O13–Mo(s)": [2.13, 2.23], "C14–Mo(s)": [2.15, 2.22, 2.39, 2.42], "O15–Mo(s)": [2.12, 2.31, 2.48], "N16–Mo(s)": [2.06, 2.19, 2.36], "O17–Mo(s)": [2.1, 2.46]}, "own_bonds_Å": {"C2–C4": 1.45, "C4–C6": 1.39, "C6–C8": 1.42, "C2–C10": 1.46, "C8–C10": 1.42, "Mo1–C12": 2.09, "C12–O13": 1.34, "Mo1–C14": 2.24, "C14–O15": 1.44, "Mo1–N16": 2.11, "N16–O17": 1.44}, "bader_charge_e": -3.72, "bader_charges_e": {"Mo1": 0.79, "C2": -0.26, "C4": -0.02, "C6": -0.04, "C8": -0.05, "C10": -0.19, "C12": -0.21, "O13": -1.07, "C14": -0.49, "O15": -1.0, "N16": -0.74, "O17": -0.65}, "work_function_eV": {"the_layer_alone": 5.09, "with_it": 4.76}, "to_the_nearest_spectators_Å": ["C2–H(l) 2.24", "H3–H(l) 2.26", "C10–H(l) 2.44"]}}, "notes": ["The clean face's top is no saddle."], "doubts": ["Some of these results are doubtful; see the notes after them."], "notes_on_the_results": {"doubts": ["In rev-vdW-DF2 1 of 4 starts of MoCp(CO)2(NO)* didn't stay as they were. The lowest of those became MoCpN(CO)2* + O*, 2.82 eV below the given state, which may be short-lived.", "On PET-MAD 11 of 64 starts of MoCp(CO)2(NO)* on the clean face broke up, so it may split as it lands. Its state is only the lowest that stayed whole."]}, "run_times": ["a search for a fragment's layers with the learned potential PET-MAD (139 atoms): 1,909 s on 16 vCPUs (AMD EPYC).", "anneals by molecular dynamics, and relaxations with a learned potential, and not DFT (117 atoms): 124 s on one shared H100.", "relaxations with a learned potential, and not DFT (117 atoms): 2 s on one shared H100.", "rev-vdW-DF2 relaxation of a slab in our DFT code, 4 runs (117 atoms): 101 to 269 s each on 16 vCPUs (AMD EPYC, Intel Xeon).", "rev-vdW-DF2 single point on a slab in our DFT code, with a search for lower electronic states, 4 runs (117 to 134 atoms): 110 to 1,610 s each on 16 vCPUs (AMD EPYC, Intel Xeon).", "a search for a fragment's poses with the learned potential PET-MAD (116 atoms): 891 s on 16 vCPUs (AMD EPYC).", "a search for a step's saddles with the learned potential PET-MAD, 3 runs (116 to 134 atoms): 3,691 to 7,443 s each on 16 vCPUs (AMD EPYC).", "a search for a fragment's poses among spectators with the learned potential PET-MAD (134 atoms): 1,571 s on 16 vCPUs (AMD EPYC).", "rev-vdW-DF2 search for a saddle and its ends in our DFT code, with the learned potential PET-MAD choosing the steps, 2 runs (134 atoms): 5,621 to 9,205 s each on 16 vCPUs (AMD EPYC, Intel Xeon).", "r²SCAN+rVV10 single point on a slab in our DFT code, with a search for lower electronic states, 2 runs (117 to 134 atoms): 476 to 539 s each on 16 vCPUs (Intel Xeon).", "optB88-vdW single point on a slab in our DFT code, with a search for lower electronic states, 2 runs (117 to 134 atoms): 121 to 147 s each on 16 vCPUs (Intel Xeon).", "RPBE single point on a slab in our DFT code, with a search for lower electronic states, 2 runs (117 to 134 atoms): 82 to 241 s each on 16 vCPUs (Intel Xeon).", "rev-vdW-DF2 relaxation of a held top in our DFT code, with the learned potential PET-MAD choosing the steps, 2 runs (134 atoms): 211 to 212 s each on 16 vCPUs (AMD EPYC).", "rev-vdW-DF2 force constants of an adsorbate by finite differences in our DFT code, 3 runs (134 atoms): 1,564 to 2,363 s each on 16 vCPUs (Intel Xeon)."]}